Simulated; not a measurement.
{"formula": "Cs3AgF6", "space_group": "I4/mmm", "property": "band gap", "method": {"name": "HSE06, without phonons or spin–orbit coupling, but for the values that name the coupling", "program": "dft", "known_error": "In our one test on a compound with trivalent Cu, Ag or Au, the mixed-valent AgO, HSE06's gap was a few tenths of an eV narrower than the measured one, though it often overstates other metals' gaps between d levels."}, "notes": ["HSE06's band edges were sought on its k-mesh, at points where the ground state's bands lie at or near their edges, and where its own levels pointed to a narrower gap. So a place that symmetry doesn't fix is usually taken from those bands, and is only rough.", "Coordinates of k are in the reciprocal axes of the conventional cell."], "structure": {"cell": {"a": 6.286, "c": 11.143}, "sites": [["Cs", "2a", 0, 0, 0], ["Cs", "4d", 0, 0.5, 0.25], ["Ag", "2b", 0, 0, 0.5], ["F", "4e", 0, 0, 0.2599], ["F", "8j", 0.1942, 0.5, 0]], "relaxed_in": "r²SCAN", "starting_structure": "a calculated one, made by putting other elements into a structure from the Materials Project or the Crystallography Open Database and relaxing it with the learned potential PET-OMat"}, "values": {"band_gap_eV": 2.06, "gap_type": "indirect", "valence_top_at": "zone-boundary point k = (0.5, 0.5, 0.5)", "conduction_bottom_at": "zone-boundary point k = (0, 0, 1)", "least_direct_gap_eV": 2.19, "least_direct_gap_at": "near k = (0, 0, 0.56)", "band_gap_with_spin_orbit_eV": 2.07}, "ground_state": {"method": "r²SCAN", "program": "dft", "energy_above_hull_meV_per_atom": 23, "band_gap_eV": 0.6, "magnetic_order": "none"}, "notes_on_the_results": {"notes": ["The gap with spin–orbit coupling is HSE06's, plus the 0.01 eV that the coupling adds to the gap in r²SCAN on this structure.", "In hindsight, the test on AgO probably shows no error of HSE06's."]}, "run_times": {"this_property": ["HSE06 single point with band energies (10 atoms, 75 k-points, bands at 5 k-points): 12 s on 16 vCPUs (AMD EPYC).", "r²SCAN+SOC single point with band energies (10 atoms, 75 k-points, with a search for the band edges over many further k-points): 9 s on 16 vCPUs (AMD EPYC).", "Together these used 5.6 vCPU-minutes.", "Of these, the runs added for a study of the band edges with spin–orbit coupling (methods run: r²SCAN+SOC) used 2.4 vCPU-minutes.", "A calculation may also rest on runs that weren't added for it."]}}